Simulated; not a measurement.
{"formula": "CuAlP2Se6", "space_group": "R3", "property": "phonon spectrum", "method": {"name": "harmonic phonons by finite displacements in r²SCAN+rVV10", "program": "The DFT code for the forces and phonopy 4.13 for the interpolation, with our own scripts for the force constants and sums", "known_error": "In our tests of r²SCAN on insulators without moments, the highest optical frequency at Γ, without any longitudinal shift, was typically 1.3% from the measured one (91 crystals) and the entropy at 298 K 1.2% (62), with nine in ten within about 6 and 4%, but one soft polar mode was 30% too low."}, "notes": ["The force constants are from frozen waves at 4 distinct wavevectors, on a superlattice that is at least 12 Å across.", "The LO–TO splitting is from Born charges and ε∞ found by perturbation theory with r²SCAN.", "The sums over the modes are given whether or not the crystal survives to each temperature, and leave out anharmonicity and thermal expansion.", "An instability between the calculated wavevectors could be missed, as could a weak one to a uniform strain.", "The Debye temperature is that of a Debye spectrum with the same mean frequency, and can lie far from the usual one, which rests on the sound waves.", "The dispersion's lines are in the reciprocal axes of the conventional cell, and run from Γ up to the wave that doubles the primitive cell. A point with * is interpolated, which is least sure for the lowest branches, and can make a real mode imaginary. At ζ = 0 the longitudinal modes have their shift for that direction.", "Wavevectors q are in the reciprocal axes of the conventional cell.", "The remaining notes are on the crystal's structure and ground state.", "r²SCAN+rVV10 puts Cu's and Ag's filled d levels too high, so such a compound's gap is typically 0.6 to 1.1 eV too narrow, and can close."], "caution": "Some of these results are doubtful; see the notes after them.", "values": {"has_imaginary_modes": false, "highest_frequency_cm-1": 486, "optical_frequencies_at_gamma_cm-1": [47, 58, 58, 81, 93, 93, 124, 124, 138, 145, 145, 158, 162, 162, 177, 215, 226, 226, 250, 250, 267, 353, 419, 419, 447, 447, 486], "frequencies_at_zone_boundary_cm-1": {"q = (0, 0, 3/2)": [23, 23, 42, 51, 54, 54, 78, 92, 92, 125, 125, 136, 143, 143, 154, 164, 164, 176, 216, 226, 226, 249, 249, 268, 365, 419, 419, 447, 447, 486], "q = (1/2, 0, 1/2)": [41, 45, 61, 68, 75, 80, 86, 92, 101, 114, 120, 132, 136, 147, 149, 155, 161, 185, 212, 220, 225, 248, 273, 278, 313, 431, 435, 455, 465, 486], "q = (0, 1/2, 1)": [43, 46, 60, 71, 76, 80, 88, 94, 99, 113, 118, 132, 136, 148, 149, 153, 162, 185, 212, 220, 225, 248, 269, 278, 312, 431, 434, 457, 463, 486]}, "dispersion_cm-1": {"(ζ, 0, 0)": {"ζ = 0": [0, 0, 0, 47, 58, 58, 81, 93, 96, 124, 124, 138, 145, 145, 158, 162, 162, 177, 215, 225, 226, 250, 267, 276, 353, 419, 424, 447, 451, 486], "ζ = 3/4*": [36, 46, 49, 62, 68, 73, 80, 89, 96, 120, 123, 136, 137, 140, 152, 158, 162, 183, 213, 224, 225, 248, 266, 274, 335, 426, 427, 452, 457, 486], "ζ = 3/2": [43, 46, 60, 71, 76, 80, 88, 94, 99, 113, 118, 132, 136, 148, 149, 153, 162, 185, 212, 220, 225, 248, 269, 278, 312, 431, 434, 457, 463, 486]}, "(ζ, ζ, 0)": {"ζ = 0": [0, 0, 0, 47, 58, 58, 81, 93, 96, 124, 124, 138, 145, 145, 158, 162, 162, 177, 215, 225, 226, 250, 267, 276, 353, 419, 424, 447, 451, 486], "ζ = 1/3*": [45, 54, 57, 75, 78, 79, 81, 90, 92, 113, 123, 130, 133, 149, 151, 158, 164, 194, 208, 221, 222, 257, 259, 277, 313, 432, 434, 461, 462, 486], "ζ = 1/2": [43, 46, 60, 71, 76, 80, 88, 94, 99, 113, 118, 132, 136, 148, 149, 153, 162, 185, 212, 220, 225, 248, 269, 278, 312, 431, 434, 457, 463, 486]}, "(0, 0, ζ)": {"ζ = 0": [0, 0, 0, 48, 58, 58, 81, 93, 93, 124, 124, 138, 145, 145, 158, 162, 162, 177, 215, 225, 225, 250, 250, 268, 365, 419, 419, 447, 447, 486], "ζ = 3/4*": [15, 16, 30, 48, 55, 57, 80, 91, 95, 123, 126, 137, 143, 145, 156, 162, 163, 176, 215, 226, 226, 249, 250, 268, 365, 419, 419, 447, 448, 486], "ζ = 3/2": [23, 23, 42, 51, 54, 54, 78, 92, 92, 125, 125, 136, 143, 143, 154, 164, 164, 176, 216, 226, 226, 249, 249, 268, 365, 419, 419, 447, 447, 486]}}, "density_of_states": {"bin_width_cm-1": 25, "percent_of_modes": [1, 7, 10, 13, 7, 11, 9, 3, 8, 4, 5, 3, 2, 1, 0, 0, 1, 6, 6, 3]}, "mean_frequency_cm-1": 199, "mean_frequency_by_element_cm-1": {"Cu": 123, "Al": 248, "P": 374, "Se": 145}, "debye_temperature_of_the_mean_frequency_K": 381, "widest_gap_cm-1": 53, "branch_groups": [{"branches": 9, "range_cm-1": [0, 102], "kinetic_energy_percent": {"Se": 74, "Cu": 18}}, {"branches": 8, "range_cm-1": [112, 164], "kinetic_energy_percent": {"Se": 85}}, {"branches": 1, "range_cm-1": [176, 194], "kinetic_energy_percent": {"Se": 91}}, {"branches": 3, "range_cm-1": [208, 226], "kinetic_energy_percent": {"Se": 64, "Cu": 34}}, {"branches": 3, "range_cm-1": [248, 278], "kinetic_energy_percent": {"Al": 68, "Se": 26}}, {"branches": 1, "range_cm-1": [312, 365], "kinetic_energy_percent": {"P": 41, "Al": 31, "Se": 28}}, {"branches": 2, "range_cm-1": [418, 435], "kinetic_energy_percent": {"P": 82, "Se": 15}}, {"branches": 2, "range_cm-1": [447, 465], "kinetic_energy_percent": {"P": 81, "Se": 16}}, {"branches": 1, "range_cm-1": [486, 486], "kinetic_energy_percent": {"P": 97}}], "zero_point_energy_meV_per_atom": 37.0, "vibrational_free_energy_meV_per_atom": {"50 K": 36, "100 K": 32, "200 K": 12, "298 K": -18, "600 K": -150, "1000 K": -385}, "vibrational_entropy_J_per_K_mol_atoms": {"50 K": 4.7, "100 K": 12.4, "200 K": 24.7, "298 K": 33.3, "600 K": 49.8, "1000 K": 62.3}, "isochoric_heat_capacity_J_per_K_mol_atoms": {"50 K": 7.8, "100 K": 14.6, "200 K": 20.4, "298 K": 22.6, "600 K": 24.3, "1000 K": 24.7}, "isochoric_specific_heat_at_298_K_J_per_g_K": 0.36, "mean_on_site_force_constant_N_per_m": {"Cu": 80, "Al": 108, "P": 288, "Se": 132}, "rms_displacement_along_one_axis_at_298_K_Å": {"Cu": 0.17, "Al": 0.117, "P": 0.104, "Se": 0.117}, "rms_displacement_along_one_axis_at_0_K_Å": {"Cu": 0.059, "Al": 0.056, "P": 0.047, "Se": 0.045}, "rms_displacement_by_axis_at_298_K_Å": {"Cu": {"c": 0.253, "perpendicular to c": 0.107}, "Al": {"c": 0.142, "perpendicular to c": 0.102}, "P": {"c": 0.132, "perpendicular to c": 0.087}, "Se": {"c": 0.142, "perpendicular to c": 0.102}}}, "structure": {"cell": {"a": 6.299, "c": 20.07}, "sites": [["Cu", "3a", 0, 0, 0], ["Al", "3a", 0, 0, 0.4033], ["P", "3a", 0, 0, 0.6747], ["P", "3a", 0, 0, 0.7848], ["Se", "9b", 0.0105, 0.3477, 0.1454], ["Se", "9b", 0.0252, 0.6497, 0.9774]], "relaxed_in": "r²SCAN+rVV10", "starting_structure": "a calculated one from the Materials Project"}, "ground_state": {"method": "r²SCAN+rVV10", "program": "dft", "energy_above_hull_meV_per_atom": 0, "magnetic_order": "none"}, "notes_on_the_results": {"notes": ["The optical frequencies at Γ are without the shift of the longitudinal modes, which takes none above the highest.", "The zone's boundary is listed only where a wave doubles the cell. The softest mode there has 75% of its kinetic energy on Se, 10% on Cu and 10% on P, and moves the atoms mostly perpendicular to c.", "The displacements are rough, since they rest on long waves that slide layers, chains or molecules past one another.", "The remaining notes are on the crystal's structure and ground state.", "The crystal's relaxation moved far from the starting structure."]}, "run_times": {"this_property": ["r²SCAN+rVV10 single point (10 atoms, 128 k-points): 22 s on 4 vCPUs (AMD EPYC).", "r²SCAN+rVV10 single point, 92 runs: from 9 s (10 atoms, 128 k-points) to 37 s (20 atoms, 64 k-points) on 16 vCPUs (AMD EPYC), summing to 37 min.", "r²SCAN DFPT permittivity and Born charges with their ground state (10 atoms, 81 k-points, further k-points of its own for the field's response): 3.8 min on 4 vCPUs (Intel Xeon Platinum 8488C).", "phonopy, phonon spectrum and thermal properties from given force constants (10 atoms): 4 s on 4 vCPUs (AMD EPYC).", "phonopy, phonon density of states from given force constants (10 atoms): 3 s on 4 vCPUs (AMD EPYC).", "phonopy, phonon dispersion from given force constants (10 atoms): 2 s on 4 vCPUs (AMD EPYC).", "Together these used 10 vCPU-hours."]}}